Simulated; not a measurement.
{"material": "amorphous Si₆₉Al₃₁ oxynitride with 37% N", "family": "silicate glasses and oxynitrides", "design": {"base": "Si", "second": "Al", "second_percent": 31, "third": null, "third_percent": 0, "fourth": null, "fourth_percent": 0, "nitrogen": 37}, "nominal_atomic_percent": {"Al": 12.12, "N": 22.53, "O": 38.36, "Si": 26.99}, "method": "One cell of this glass, which learned potentials quenched from the melt and DFT then relaxed. One cell's values scatter about the glass's. Springs kept the hot anions from pairing. So fast a quench leaves more disorder than a real glass has, and the composition may really crystallise or unmix. VASP then calculated the cells in r²SCAN+rVV10 at one k-point, without spin. A cell counts as relaxed if no force is over 0.15 eV/Å. A learned potential proposes how the ions follow a strain or a field, and directions in which it slides are pinned. That can leave one cell's modulus a fifth too high. The moduli are Voigt's averages, an upper bound. Neighbours are counted within 1.32 times the cation's usual distance to its three nearest anions, and their means are over the cations. The mean bond length averages each kind of bond's median. The formation energy is from the elements' crystals and molecules, whose runs had their own cutoff and k-meshes, with no correction. The electrons' responses are plain r²SCAN's. The spectrum is of independent electrons on a finer mesh, with the empty bands raised by HSE06's shift. Tauc's line is fitted where α is 30,000 to 200,000 per cm, and no gap is given where it ends well below the cells' lowest transitions. The index is at 633 nm, from ε∞ in a finite field, with that spectrum's dispersion.", "check_against_measurements": {"summary": "Against measurements on dense films and bulk glasses of oxides and oxynitrides, this method's mean error, and its root-mean-square error in a change, were: density 1% low and 5% (45 cases); Young's modulus 18% low and 21% (29 cases); index 1% high and 3% (34 cases); dielectric constant κ 3% low and 37% (76 cases); Tauc gap 13% low and 23% (31 cases, and 1 with no value). Over amorphous materials of all sorts, they were 1% high and 2% for 50 bond lengths, and 1% high and 13% for 53 coordination numbers. No formation energy or thermal conductivity was compared.", "properties": {"density": {"bar": "met", "least_change_taken_as_resolved": "12%"}, "Young's modulus": {"bar": "missed, with an error in a change of 21% (23% among films), against a bar of 11% and 64% for predicting no change", "least_change_taken_as_resolved": "26%"}, "refractive index": {"bar": "missed, with an error in a change of 4.1% among films, against a bar of 3.5% and 19% for predicting no change", "least_change_taken_as_resolved": "7%"}, "dielectric constant κ": {"bar": "missed, with an error in a change of 37% (45% among films), against a bar of 15% and 90% for predicting no change", "least_change_taken_as_resolved": "45%"}, "Tauc gap": {"bar": "missed, with an error in a change of 23%, against a bar of 9% and 39% for predicting no change", "least_change_taken_as_resolved": "26%"}, "mean bond length": {"bar": "missed, with an error in a change of 2.7% among films, against a bar of 2% and 22% for predicting no change", "least_change_taken_as_resolved": "4%"}, "mean coordination number": {"bar": "missed, with an error in a change of 13% (15% among films), against a bar of 10% and 69% for predicting no change", "least_change_taken_as_resolved": "17%"}}}, "atoms_in_the_cell": {"Al": 12, "N": 24, "O": 38, "Si": 28}, "density_g_per_cm3": 2.781, "youngs_modulus_gpa": 144.831, "mean_coordination": 4.0, "mean_bond_length_angstrom": 1.728, "formation_energy_ev_per_atom": -2.196, "bulk_modulus_gpa": 107.351, "shear_modulus_gpa": 56.79, "failures": [], "structure_from_the_learned_potential": {"cubic_cell_side_angstrom": 10.729, "positions_angstrom": {"Al": [[0.691, 6.561, 9.491], [8.381, 6.464, 5.452], [8.804, 0.988, 7.668], [2.162, 3.857, 9.506], [3.048, 5.992, 3.238], [10.355, 9.135, 6.146], [0.528, 1.904, 8.3], [2.924, 0.083, 6.651], [1.013, 0.836, 5.067], [0.729, 4.238, 3.588], [8.458, 0.524, 3.779], [9.779, 4.429, 10.589]], "N": [[3.819, 3.05, 9.542], [7.422, 1.623, 2.741], [4.104, 1.358, 7.188], [2.156, 1.894, 1.36], [10.024, 1.22, 4.492], [4.787, 2.621, 1.806], [8.338, 5.366, 9.829], [0.68, 3.345, 5.22], [3.546, 3.89, 5.856], [6.472, 5.895, 1.442], [5.515, 2.255, 4.642], [7.5, 9.75, 4.229], [4.454, 7.121, 10.642], [9.888, 1.375, 1.213], [7.745, 1.184, 0.007], [8.484, 3.802, 1.068], [0.509, 3.142, 10.145], [9.373, 9.537, 10.721], [8.973, 10.324, 6.599], [3.515, 4.494, 0.843], [5.634, 8.544, 2.096], [10.394, 5.82, 8.22], [3.41, 9.148, 6.118], [7.255, 6.887, 3.967]], "O": [[9.978, 0.854, 9.098], [8.751, 7.83, 8.699], [5.043, 0.222, 3.048], [3.014, 9.395, 3.232], [9.998, 5.774, 5.489], [3.736, 10.249, 0.91], [4.635, 6.65, 6.363], [0.071, 5.881, 0.4], [0.601, 7.863, 6.757], [1.041, 9.689, 4.919], [0.421, 5.891, 3.149], [1.676, 3.261, 7.809], [2.332, 6.576, 1.615], [2.475, 7.184, 4.353], [6.985, 4.232, 3.51], [7.857, 6.007, 7.063], [8.287, 3.084, 5.368], [6.164, 3.891, 10.388], [6.359, 8.847, 6.622], [6.1, 4.494, 5.91], [2.553, 4.178, 3.222], [1.702, 5.564, 6.49], [1.116, 10.365, 0.56], [2.255, 5.686, 9.66], [9.891, 2.324, 7.137], [5.229, 0.822, 9.654], [1.221, 0.644, 6.959], [0.252, 3.528, 2.129], [7.255, 1.611, 8.089], [5.156, 8.384, 4.468], [0.187, 8.153, 1.733], [8.908, 8.121, 5.683], [0.95, 8.18, 9.928], [4.747, 5.594, 3.867], [7.086, 7.97, 10.686], [7.317, 9.995, 9.065], [2.658, 0.721, 9.499], [2.836, 1.242, 5.023]], "Si": [[0.511, 2.404, 1.031], [9.313, 0.498, 10.598], [0.232, 9.028, 0.343], [2.51, 0.431, 0.421], [4.687, 5.214, 5.613], [4.012, 1.541, 8.859], [5.819, 7.409, 0.782], [7.79, 9.345, 5.902], [0.246, 6.286, 6.678], [3.155, 3.214, 1.967], [3.284, 6.081, 0.231], [1.878, 3.984, 6.328], [0.631, 6.614, 1.764], [6.437, 5.687, 3.114], [4.096, 2.211, 5.678], [4.34, 9.702, 2.324], [2.491, 8.773, 4.661], [6.777, 3.415, 4.898], [4.743, 3.453, 0.186], [6.806, 0.786, 9.397], [6.541, 8.445, 3.599], [4.907, 8.27, 6.044], [8.111, 8.787, 9.802], [5.707, 1.678, 2.968], [7.325, 4.82, 0.335], [8.275, 2.167, 1.345], [8.697, 6.194, 8.416], [9.845, 2.591, 5.498]]}}, "structure_relaxed_by_dft": {"cubic_cell_side_angstrom": 10.704, "positions_angstrom": {"Al": [[0.693, 6.551, 9.462], [8.372, 6.453, 5.42], [8.77, 1.002, 7.647], [2.125, 3.845, 9.462], [3.063, 5.972, 3.21], [10.333, 9.123, 6.124], [0.541, 1.861, 8.264], [2.916, 0.067, 6.657], [1.028, 0.82, 5.032], [0.707, 4.251, 3.595], [8.456, 0.512, 3.785], [9.757, 4.421, 10.554]], "N": [[3.789, 3.076, 9.545], [7.41, 1.606, 2.742], [4.096, 1.356, 7.182], [2.153, 1.903, 1.364], [10.028, 1.229, 4.455], [4.777, 2.597, 1.816], [8.311, 5.35, 9.794], [0.692, 3.343, 5.213], [3.546, 3.869, 5.846], [6.441, 5.877, 1.424], [5.516, 2.229, 4.639], [7.473, 9.728, 4.219], [4.429, 7.129, 10.588], [9.864, 1.371, 1.218], [7.726, 1.192, 0.012], [8.472, 3.803, 1.072], [0.498, 3.145, 10.132], [9.345, 9.512, 10.685], [8.943, 10.314, 6.573], [3.58, 4.526, 0.91], [5.606, 8.509, 2.088], [10.369, 5.793, 8.199], [3.401, 9.116, 6.107], [7.25, 6.868, 3.943]], "O": [[9.949, 0.85, 9.074], [8.724, 7.817, 8.656], [5.024, 0.199, 3.06], [2.99, 9.354, 3.216], [9.986, 5.75, 5.465], [3.718, 10.228, 0.905], [4.632, 6.624, 6.36], [0.053, 5.886, 0.391], [0.599, 7.849, 6.745], [1.038, 9.651, 4.904], [0.385, 5.897, 3.139], [1.672, 3.236, 7.787], [2.314, 6.562, 1.599], [2.469, 7.142, 4.339], [6.981, 4.217, 3.5], [7.84, 5.994, 7.026], [8.279, 3.063, 5.358], [6.171, 3.835, 10.368], [6.342, 8.822, 6.618], [6.098, 4.477, 5.896], [2.534, 4.183, 3.226], [1.713, 5.553, 6.502], [1.099, 10.366, 0.545], [2.243, 5.655, 9.65], [9.879, 2.314, 7.119], [5.204, 0.858, 9.659], [1.215, 0.629, 6.939], [0.242, 3.526, 2.141], [7.224, 1.629, 8.069], [5.146, 8.343, 4.461], [0.189, 8.16, 1.732], [8.893, 8.106, 5.662], [0.957, 8.167, 9.9], [4.751, 5.579, 3.857], [7.066, 7.945, 10.646], [7.288, 9.99, 9.045], [2.632, 0.75, 9.474], [2.836, 1.225, 5.012]], "Si": [[0.504, 2.407, 1.041], [9.289, 0.499, 10.577], [0.228, 9.021, 0.333], [2.501, 0.449, 0.423], [4.682, 5.192, 5.609], [3.995, 1.571, 8.846], [5.794, 7.393, 0.763], [7.766, 9.323, 5.889], [0.252, 6.271, 6.661], [3.154, 3.218, 1.982], [3.282, 6.066, 0.228], [1.882, 3.973, 6.313], [0.616, 6.614, 1.759], [6.427, 5.668, 3.097], [4.098, 2.192, 5.668], [4.319, 9.668, 2.317], [2.487, 8.731, 4.655], [6.77, 3.394, 4.885], [4.74, 3.444, 0.207], [6.778, 0.808, 9.385], [6.526, 8.422, 3.586], [4.891, 8.244, 6.041], [8.084, 8.773, 9.764], [5.7, 1.649, 2.966], [7.309, 4.804, 0.329], [8.261, 2.169, 1.356], [8.671, 6.177, 8.385], [9.844, 2.579, 5.48]]}}, "run_times": ["melt and quench on the learned potential PET-MAD-S 1.6 (with VASP's single points, to correct its pressure), 6 runs (97 to 102 atoms): 4,908 to 5,677 s each on 4 vCPUs (AMD EPYC).", "r²SCAN+rVV10 relaxation in VASP, 6 runs (97 to 102 atoms): 203 to 278 s each on 16 vCPUs (AMD EPYC, Intel Xeon).", "r²SCAN response to a field in VASP, 4 runs (97 to 100 atoms): 440 to 627 s each on 16 vCPUs (AMD EPYC, Intel Xeon).", "r²SCAN+rVV10 force constants in VASP, 4 runs (97 to 100 atoms): 380 to 555 s each on 16 vCPUs (AMD EPYC, Intel Xeon).", "r²SCAN+rVV10 elastic constants in VASP, 6 runs (97 to 102 atoms): 629 to 1,012 s each on 16 vCPUs (AMD EPYC, Intel Xeon).", "HSE06 levels in VASP, 4 runs (97 to 100 atoms): 100 to 115 s each on 16 vCPUs (AMD EPYC).", "r²SCAN optical spectrum in VASP, 4 runs (97 to 100 atoms): 322 to 651 s each on 16 vCPUs (AMD EPYC, Intel Xeon)."]}